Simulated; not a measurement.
{"formula": "In3SiF7", "space_group": "Cm", "property": "surface energy and band edges", "of": {"face": "(1 1 -1)", "terminations": ["half a plane of In, with In at 1.36 Å and 2 F at 1.48 Å beneath it as cut", "half a plane of In, with F at 0.70 Å beneath it as cut"]}, "method": {"name": "r²SCAN+rVV10 on a slab", "program": "dft"}, "notes": ["The cut leaves half of one plane on each side, and a face that ends in a whole plane can have very different values.", "The cut breaks 5.3 In–F (2.29 to 2.66 Å) bonds per nm², besides 6.6 In–F (2.72 to 2.76 Å) contacts, for the two new faces together.", "The slab's two sides differ, so its energy and stress are their means, and any pair of numbers is in the order of the terminations.", "The slab is bare and stoichiometric. A learned potential (PET-OMat) chose its cut.", "The remaining notes are on the crystal's structure and ground state.", "The gap of a halide in r²SCAN+rVV10 is typically 25 to 35% too narrow, by our tests."], "caution": "Some of these results are doubtful; see the notes after them.", "values": {"mean_surface_energy_J_per_m2": null, "ionisation_energy_eV": null, "electron_affinity_eV": null}, "structure": {"cell": {"a": 7.763, "b": 7.684, "c": 6.874, "beta": 116.73}, "sites": [["In", "2a", 0, 0, 0], ["In", "4b", 0.0281, 0.2422, 0.5516], ["Si", "2a", 0.5291, 0, 0.1073], ["F", "2a", 0.0543, 0, 0.3566], ["F", "2a", 0.3946, 0, 0.2496], ["F", "2a", 0.6687, 0, 0.9796], ["F", "4b", 0.1719, 0.3427, 0.2835], ["F", "4b", 0.3864, 0.1563, 0.9444]], "relaxed_in": "r²SCAN+rVV10", "starting_structure": "a calculated one from the Alexandria database", "slab": {"atoms": 110, "thickness_A": 24.1, "surface_cell": {"a": 5.46, "b": 13.98, "gamma": 85.2}}}, "ground_state": {"method": "r²SCAN+rVV10", "program": "dft", "energy_above_hull_meV_per_atom": 32, "magnetic_order": "none"}, "notes_on_the_results": {"notes": ["As cut, the slab has an electric field inside, from a polar cut or from charge that passes between its sides, and it wasn't relaxed. Another termination of this face needn't have one. Such a field tilts a slab's levels, and makes its energy depend on its thickness. So its figures are unreliable, and none is given as a value."], "on_the_method": {"known_error": "None applies, since it gives no value."}}, "run_times": {"this_property": ["The learned potential PET-OMat, first guess at the structure, which DFT may not use (11 atoms): 10 s on 4 vCPUs (AMD EPYC).", "The learned potential PET-OMat, screening and relaxations of candidate slabs, 5 runs (at most 128 atoms): from 1.7 min (1 face) to 8.2 min (12 faces) on 16 vCPUs (AMD EPYC), summing to 17 min.", "r²SCAN+rVV10 single point, 18 runs: from 7 s (22 atoms, 30 k-points) to 4.3 min (55 atoms, 80 k-points, cell with vacuum) on 16 vCPUs (AMD EPYC), summing to 15 min.", "r²SCAN+rVV10 single point, 6 runs: from 10 s (11 atoms, 60 k-points) to 25 s (22 atoms, 40 k-points) on 4 vCPUs (AMD EPYC), summing to 82 s.", "r²SCAN+rVV10 relaxation in a fixed cell, 2 runs (6 k-points, cell with vacuum, 14 steps): 51 s (44 atoms) and 1.7 min (66 atoms) on 16 vCPUs (AMD EPYC).", "r²SCAN+rVV10 single point with band energies (66 atoms, 8 k-points, bands at 22 k-points, cell with vacuum): 76 s on 16 vCPUs (AMD EPYC).", "r²SCAN+rVV10 single point with band energies, 2 runs (11 atoms, 45 k-points, bands at 1 k-point): 6 to 7 s each on 4 vCPUs (AMD EPYC).", "HSE06 single point with band energies (11 atoms, 45 k-points, bands at 6 k-points): 23 s on 16 vCPUs (AMD EPYC).", "Together these used 9.9 vCPU-hours.", "These runs were for 10 cuts of its faces together."]}}